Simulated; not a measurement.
{"formula": "Cs5Rb3Br8", "space_group": "R-3m", "property": "spin–orbit splittings at the band edges", "method": {"name": "r²SCAN with spin–orbit coupling", "program": "dft", "known_error": "In our tests on 11 semiconductors with no atom heavier than tellurium, r²SCAN's split-off energies were typically 5% under the measured ones (in Carrier and Wei, arXiv:cond-mat/0403409), while its gaps are usually too narrow, and its spin splittings have had only one test against measurement (Sakano et al., arXiv:1205.3005)."}, "notes": ["The bands, and so the gap, were made self-consistent with spin–orbit coupling, with no atom moved.", "The crystal has an inversion, which with time reversal keeps every level twofold, so no band's spins are split.", "The remaining notes are on the crystal's structure and ground state.", "The gap of a halide in r²SCAN+rVV10 is typically 25 to 35% too narrow, by our tests."], "caution": "Some of these results are doubtful; see the notes after them.", "structure": {"cell": {"a": 10.004, "c": 24.611}, "sites": [["Cs", "3a", 0, 0, 0], ["Cs", "3b", 0, 0, 0.5], ["Cs", "9d", 0.5, 0, 0.5], ["Rb", "9e", 0.5, 0, 0], ["Br", "6c", 0, 0, 0.2551], ["Br", "18h", 0.1631, 0.8369, 0.5869]], "relaxed_in": "r²SCAN+rVV10", "starting_structure": "a calculated one from the Alexandria database"}, "values": {"r²SCAN_gap_without_the_coupling_eV": 4.93, "r²SCAN_gap_with_the_coupling_eV": 4.78, "valence_top_at": "Γ", "conduction_bottom_at": "Γ", "valence_spin_splitting_meV": 0, "valence_spin_splitting_coefficient_α_eV_Å": 0, "conduction_spin_splitting_meV": 0, "conduction_spin_splitting_coefficient_α_eV_Å": 0}, "ground_state": {"method": "r²SCAN+rVV10", "program": "dft", "energy_above_hull_meV_per_atom": 32, "magnetic_order": "none"}, "notes_on_the_results": {"notes": ["Without the coupling, the valence edge at Γ has three levels within 4.5 meV. With it, the second pair of levels there lies 1.5 meV lower than the first, and the third 76 meV lower. The closest fit to one threefold level has a split-off energy of 75 meV. That doesn't count as a value, since without the coupling another level lies only 66 meV beyond them, and may be among those pairs.", "Without the coupling, the conduction edge isn't a threefold level that lies clear of the other bands, so it gets no split-off energy."]}, "run_times": {"this_property": ["r²SCAN single point, 2 runs (16 atoms): 9 s (16 k-points) and 18 s (4×4×4 k-mesh) on 4 vCPUs (AMD EPYC).", "r²SCAN single point with band energies, 2 runs (16 atoms, 16 k-points): 8 s (bands at 3 k-points) and 18 s (bands at 13 k-points) on 4 vCPUs.", "r²SCAN+SOC single point with band energies (16 atoms, 16 k-points, with a search for the band edges over many further k-points): 17 s on 16 vCPUs (AMD EPYC).", "Together these used 8.1 vCPU-minutes."]}}